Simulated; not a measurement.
{"formula": "ZrSe2", "space_group": "P-3m1", "property": "barrier to an ion's migration", "of": {"ion": "Se", "charge": -2, "mechanism": "vacancy", "path": "the easiest"}, "method": {"name": "r²SCAN+rVV10 in a supercell, on paths from nudged elastic bands in the learned potential PET-MAD", "program": "The DFT code, with UPET 0.3.1 and ASE 3.30 for the paths", "known_error": "For doubly charged ions in crystals without moments we have compared only four barriers with measurements, which plain r²SCAN missed by 0.1 to 0.3 eV, three of them too low."}, "caution": "Some of these results are doubtful; see the notes after them.", "structure": {"cell": {"a": 3.788, "c": 6.183}, "sites": [["Zr", "1a", 0, 0, 0], ["Se", "2d", "1/3", "2/3", 0.2537]], "relaxed_in": "r²SCAN+rVV10", "starting_structure": "a calculated one from the Materials Project"}, "values": {"barrier_eV": null}, "ground_state": {"method": "r²SCAN+rVV10", "program": "dft", "energy_above_hull_meV_per_atom": 0, "magnetic_order": "none"}, "notes_on_the_results": {"notes": ["No barrier is given, since with the charge of Se as a simple ion, the saddle's supercell has no gap left, so either that isn't its charge or the supercell is too small.", "The search ran in the learned potential PET-MAD, in a supercell of 54 atoms that repeats every 11.4 Å, with the crystal's lattice held. The vacancy is made by removing Se²⁻, against a uniform background charge.", "Energies are counted from the vacancy's lowest form, and the potential's values, in the same supercell, are in brackets. Those values and all of the potential's other figures below come from structures that the potential relaxed and DFT didn't. The hops calculated in r²SCAN+rVV10 are one of 3.79 Å along a, with its saddle at 1.44 eV (1.55); one of 3.82 Å, at 1.77 eV (1.59).", "The potential's own energies, on structures that it relaxed and DFT didn't, give 1.55 eV in this supercell. Taken as they stand, DFT's give a path in the ab plane at 1.44 eV. That figure fails a check, so it may be far off, and doesn't count as a value.", "In the supercell the potential has 1.55 eV for the saddle that limits its own easiest path, and on the same structures, with no atom moved, a second potential, PET-OMat, has 1.39 eV.", "The remaining notes are on the crystal's structure and ground state.", "At its size, the gap in r²SCAN+rVV10 is typically 20 to 40% too narrow, by our tests, and can be under half the real one."]}, "run_times": {"this_property": ["The learned potential PET-MAD, relaxations and nudged elastic bands for a vacancy's hops, then single points of the smaller cell in PET-OMat (53 atoms, at least 3 paths, minima and saddles relaxed again with 323 atoms): 8.6 min on 16 vCPUs (AMD EPYC).", "The learned potential PET-MAD, finite-difference Hessian to precondition DFT's steps, 3 runs (53 atoms): 38 to 43 s each on 4 vCPUs (AMD EPYC), summing to 2.1 min.", "r²SCAN+rVV10 single point, 6 runs (53 atoms, 9 k-points, charged cell): 19 to 26 s each on 16 vCPUs (AMD EPYC), summing to 2.3 min.", "Together these used 3.0 vCPU-hours."]}}